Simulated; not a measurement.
{"series": "the passivants of one O vacancy (at O134, a vacancy of O) in a stack of amorphous Al₂O₃ on amorphous InGa₃Zn₂O₈, by the passivant", "what_changes": "the passivant", "about": "These values are gathered from the members' own records, and the series may have further members that aren't given here. A pair of members is compared in the methods that have both. The methods disagree on it if two put it in opposite orders, each by more than any stated margin, and it's otherwise too close to tell if one is within that margin. Signs are counted likewise. A percentage is null where the mean size is within the margin. Agreement between methods doesn't show that they're right.", "quantities": [{"quantity": "the binding energy against the free atoms or radicals, in eV, with the Fermi level at mid-gap in amorphous InGa₃Zn₂O₈", "methods_and_checks": ["Plane-wave PAW DFT, with waves that fade out about a cutoff of 510 eV and end at 561, the one k-point (¼, ¼, ¼) and 0.01 eV of Gaussian smearing. The meta-GGA r²SCAN and the screened hybrid HSE06 each relaxed all the atoms, at a fixed lattice. The learned potential PET-MAD proposed the forms. Each defect is in its lowest held charge, and a group such as OH is whole unless a note says otherwise. A layer's band edges are calculated apart, in the same functional on a k-mesh, and lined up by the potential at its inner atoms. They are the bulk material's, and lack a thin layer's confinement, though a monolayer's are those of the lone sheet. A crystal's have r²SCAN's shift from spin–orbit coupling, which nothing else has, and a glass's lie in the tails of its bands. Against 10 measured activation energies of H₂'s reaction with dangling bonds and of the H's loss, with zero-point terms, HSE06 was 0.35 eV off on average (16% of their size). That missed our marks, but beat predicting no change between like cases. The others' mean misses were: HISS 0.36 eV (17%), r²SCAN 0.39 eV (18%). At the Si and Ge of a channel, its barriers counted from H₂ in the gas were on average 0.33 eV too low (21%), and its energies to free an H atom 0.48 eV too high (18%). Some of the measured barriers count from H₂ dissolved in the oxide, which could move that first error by 0.1 eV (6%) either way. Those are all in Si, SiGe, SiC or SiO₂, and no other material's, passivant's or step's energy was checked. r²SCAN's anharmonic X–H stretches were on average 2.6% from 12 measured ones, some of them on free surfaces. That failed our check, as it did no better between like cases than predicting no change. Against 10 measured levels of dangling bonds at Si and SiC under SiO₂, HSE06 was 0.58 eV off on average (28% of the gap). That failed our check, as it did no better between like cases than predicting no change. On Si its +1/0 levels were on average 0.31 eV too low (28%), and its 0/−1 levels 0.13 eV too high (12%). On SiC those of a C adatom over a second-layer C, which may not be the measured centre, were 2.01 eV too high (62%). Against 46 measured levels of main-group defects in bulk crystals, placed in the middle of such stacks' channels, HSE06 gave a value for 43, and was 0.13 eV off on average (7% of the gap). That missed our marks, but beat predicting no change between like cases. Against 24 measured levels of transition metals placed likewise, HSE06 was 0.18 eV off on average (13% of the gap). That passed our check. Against 9 measured levels in insulators, which are less surely assigned, HSE06 gave a value for 7, and was 0.54 eV off on average (8% of the insulator's calculated gap), mostly too low. That missed our marks, but beat predicting no change between like cases. Against 36 measured valence offsets at insulators, HSE06 was 0.73 eV off on average (36% of their size), mostly too low. That missed our marks, but beat predicting no change between like cases. HSE06's isotropic hyperfine couplings were a median of 22% from 9 measured ones. That missed our marks, but beat predicting no change between like cases."], "members": [{"member": "2 H", "note": "At mid-gap HSE06 has the charge +2 when bare, and +4 with the passivant. In HSE06's charge +4 the passivant has left the vacancy's neighbours, and bonds only to O130 and O62. That charge's energies and levels are those of the open vacancy with the passivant beside it. This site's other passivants may count from the higher form, so their energies needn't compare with these. Bare: In charge +2 the atoms ended in different forms in HSE06 and r²SCAN, so part of their difference is one of structure. Bare: In HSE06's charge +2 the stack has rebonded well beyond the defect, and an atom over 5 Å away has moved by over 1 Å. Its energy and levels include that rearrangement. With the passivant: In r²SCAN charge +4 lies 0.46 eV lower, by its relaxation alone, once the defect has moved to a site nearby, which isn't counted here. With the passivant: In HSE06 these atoms have left their sites in the clean stack, by up to 1.7 Å: in charge +4, +2, +1 and 0, Al179. The energies and levels of such a charge include that rearrangement. With the passivant: In charge +1 the atoms ended in different forms in HSE06 and r²SCAN, so part of their difference is one of structure. With the passivant: In HSE06 the far atoms' potential fits the model of charge +4 poorly, so its correction is less sure.", "HSE06": 7.11, "HISS": 7.5, "r²SCAN": 6.38}, {"member": "Cl", "note": "At mid-gap HSE06 has the charge +2 when bare, and +1 with the passivant. "}, {"member": "H", "note": "At mid-gap HSE06 has the charge +2 when bare, and +3 with the passivant. In HSE06's charge +3 the passivant has left the vacancy's neighbours, and bonds only to O62. That charge's energies and levels are those of the open vacancy with the passivant beside it. With the passivant: In HSE06 these atoms have left their sites in the clean stack, by up to 1.8 Å: in charge +3 and +1, Al179. The energies and levels of such a charge include that rearrangement."}, {"member": "N", "note": "At mid-gap HSE06 has the charge +2 when bare, and +1 with the passivant. With the passivant: In HSE06 the search found a lower electronic state for charge +3, whose energy is given without a relaxation of its own. With the passivant: In HSE06 these atoms have left their sites in the clean stack, by up to 3.3 Å: in charge +5, N271, Al179, O199 and O205; in charge +4, N271, Ga25 and Al179; in charge +3, +2 and +1, N271 and Al179. The energies and levels of such a charge include that rearrangement. With the passivant: In HSE06's charge +5, +4 and +3 the stack has rebonded well beyond the defect, and an atom over 5 Å away has moved by over 1 Å. Its energy and levels include that rearrangement. "}, {"member": "NH", "note": "At mid-gap HSE06 has the charge +2 when bare, and 0 with the passivant. With the passivant: In HSE06 these atoms have left their sites in the clean stack, by up to 1.6 Å: in charge +2, +1 and 0, Al179. The energies and levels of such a charge include that rearrangement. ", "HSE06": 2.0}, {"member": "S", "note": "At mid-gap HSE06 has the charge +2 when bare, and +2 with the passivant. In HSE06's charge +6 the passivant has left the vacancy's neighbours, and bonds only to O112, O62 and O106. That charge's energies and levels are those of the open vacancy with the passivant beside it. In HSE06's charge +5 the passivant has left the vacancy's neighbours, and bonds only to O112 and O62. That charge's energies and levels are those of the open vacancy with the passivant beside it. In HSE06's charge +3 and +2 the passivated vacancy has moved or spread, by the test that the bare one has. Such a charge's energies and levels include that rearrangement. With the passivant: In HSE06 these atoms have left their sites in the clean stack, by up to 2.6 Å: in charge +6, +5 and +1, Al179; in charge +4, S271 and Al179; in charge +3 and +2, S271, O112 and Al179. The energies and levels of such a charge include that rearrangement. With the passivant: In HSE06's charge +6, +5, +4, +3 and +2 the stack has rebonded well beyond the defect, and an atom over 5 Å away has moved by over 1 Å. Its energy and levels include that rearrangement. With the passivant: In HSE06 the far atoms' potential fits the model of charge +6, +5 and +3 poorly, so its correction is less sure."}]}, {"quantity": "the energy that passivation takes up, in eV, with atoms exchanged with their elements and the Fermi level at mid-gap in amorphous InGa₃Zn₂O₈", "methods_and_checks": ["Plane-wave PAW DFT, with waves that fade out about a cutoff of 510 eV and end at 561, the one k-point (¼, ¼, ¼) and 0.01 eV of Gaussian smearing. The meta-GGA r²SCAN and the screened hybrid HSE06 each relaxed all the atoms, at a fixed lattice. The learned potential PET-MAD proposed the forms. Each defect is in its lowest held charge, and a group such as OH is whole unless a note says otherwise. A layer's band edges are calculated apart, in the same functional on a k-mesh, and lined up by the potential at its inner atoms. They are the bulk material's, and lack a thin layer's confinement, though a monolayer's are those of the lone sheet. A crystal's have r²SCAN's shift from spin–orbit coupling, which nothing else has, and a glass's lie in the tails of its bands. Against 10 measured activation energies of H₂'s reaction with dangling bonds and of the H's loss, with zero-point terms, HSE06 was 0.35 eV off on average (16% of their size). That missed our marks, but beat predicting no change between like cases. The others' mean misses were: HISS 0.36 eV (17%), r²SCAN 0.39 eV (18%). At the Si and Ge of a channel, its barriers counted from H₂ in the gas were on average 0.33 eV too low (21%), and its energies to free an H atom 0.48 eV too high (18%). Some of the measured barriers count from H₂ dissolved in the oxide, which could move that first error by 0.1 eV (6%) either way. Those are all in Si, SiGe, SiC or SiO₂, and no other material's, passivant's or step's energy was checked. r²SCAN's anharmonic X–H stretches were on average 2.6% from 12 measured ones, some of them on free surfaces. That failed our check, as it did no better between like cases than predicting no change. Against 10 measured levels of dangling bonds at Si and SiC under SiO₂, HSE06 was 0.58 eV off on average (28% of the gap). That failed our check, as it did no better between like cases than predicting no change. On Si its +1/0 levels were on average 0.31 eV too low (28%), and its 0/−1 levels 0.13 eV too high (12%). On SiC those of a C adatom over a second-layer C, which may not be the measured centre, were 2.01 eV too high (62%). Against 46 measured levels of main-group defects in bulk crystals, placed in the middle of such stacks' channels, HSE06 gave a value for 43, and was 0.13 eV off on average (7% of the gap). That missed our marks, but beat predicting no change between like cases. Against 24 measured levels of transition metals placed likewise, HSE06 was 0.18 eV off on average (13% of the gap). That passed our check. Against 9 measured levels in insulators, which are less surely assigned, HSE06 gave a value for 7, and was 0.54 eV off on average (8% of the insulator's calculated gap), mostly too low. That missed our marks, but beat predicting no change between like cases. Against 36 measured valence offsets at insulators, HSE06 was 0.73 eV off on average (36% of their size), mostly too low. That missed our marks, but beat predicting no change between like cases. HSE06's isotropic hyperfine couplings were a median of 22% from 9 measured ones. That missed our marks, but beat predicting no change between like cases."], "members": [{"member": "2 H", "note": "At mid-gap HSE06 has the charge +2 when bare, and +4 with the passivant. In HSE06's charge +4 the passivant has left the vacancy's neighbours, and bonds only to O130 and O62. That charge's energies and levels are those of the open vacancy with the passivant beside it. This site's other passivants may count from the higher form, so their energies needn't compare with these. Bare: In charge +2 the atoms ended in different forms in HSE06 and r²SCAN, so part of their difference is one of structure. Bare: In HSE06's charge +2 the stack has rebonded well beyond the defect, and an atom over 5 Å away has moved by over 1 Å. Its energy and levels include that rearrangement. With the passivant: In r²SCAN charge +4 lies 0.46 eV lower, by its relaxation alone, once the defect has moved to a site nearby, which isn't counted here. With the passivant: In HSE06 these atoms have left their sites in the clean stack, by up to 1.7 Å: in charge +4, +2, +1 and 0, Al179. The energies and levels of such a charge include that rearrangement. With the passivant: In charge +1 the atoms ended in different forms in HSE06 and r²SCAN, so part of their difference is one of structure. With the passivant: In HSE06 the far atoms' potential fits the model of charge +4 poorly, so its correction is less sure.", "HSE06": -2.58, "HISS": -2.97, "r²SCAN": -1.71}, {"member": "2 N in place of 2 O beside it", "note": "At mid-gap HSE06 has the charge +2 when bare, and +3 with the passivant. With the passivant: In HSE06 the search found a lower electronic state for charge +6, whose energy is given without a relaxation of its own. With the passivant: In HSE06's charge +6 and +5 every held start rebonded, so that the defect left the site at which it was made, or spread into the glass. A level to a charge that stayed includes that rearrangement, which needn't be undone when the carrier returns. With the passivant: In HSE06 these atoms have left their sites in the clean stack, by up to 1.7 Å: in charge +4 and +1, Al179; in charge 0, Zn59 and Al179. The energies and levels of such a charge include that rearrangement. With the passivant: In HSE06 the far atoms' potential fits the model of charge +6 and +5 poorly, so its correction is less sure.", "HSE06": 8.93, "HISS": 9.2, "r²SCAN": 9.34}, {"member": "Cl", "note": "At mid-gap HSE06 has the charge +2 when bare, and +1 with the passivant. "}, {"member": "H", "note": "At mid-gap HSE06 has the charge +2 when bare, and +3 with the passivant. In HSE06's charge +3 the passivant has left the vacancy's neighbours, and bonds only to O62. That charge's energies and levels are those of the open vacancy with the passivant beside it. With the passivant: In HSE06 these atoms have left their sites in the clean stack, by up to 1.8 Å: in charge +3 and +1, Al179. The energies and levels of such a charge include that rearrangement."}, {"member": "N", "note": "At mid-gap HSE06 has the charge +2 when bare, and +1 with the passivant. With the passivant: In HSE06 the search found a lower electronic state for charge +3, whose energy is given without a relaxation of its own. With the passivant: In HSE06 these atoms have left their sites in the clean stack, by up to 3.3 Å: in charge +5, N271, Al179, O199 and O205; in charge +4, N271, Ga25 and Al179; in charge +3, +2 and +1, N271 and Al179. The energies and levels of such a charge include that rearrangement. With the passivant: In HSE06's charge +5, +4 and +3 the stack has rebonded well beyond the defect, and an atom over 5 Å away has moved by over 1 Å. Its energy and levels include that rearrangement. "}, {"member": "NH", "note": "At mid-gap HSE06 has the charge +2 when bare, and 0 with the passivant. With the passivant: In HSE06 these atoms have left their sites in the clean stack, by up to 1.6 Å: in charge +2, +1 and 0, Al179. The energies and levels of such a charge include that rearrangement. "}, {"member": "S", "note": "At mid-gap HSE06 has the charge +2 when bare, and +2 with the passivant. In HSE06's charge +6 the passivant has left the vacancy's neighbours, and bonds only to O112, O62 and O106. That charge's energies and levels are those of the open vacancy with the passivant beside it. In HSE06's charge +5 the passivant has left the vacancy's neighbours, and bonds only to O112 and O62. That charge's energies and levels are those of the open vacancy with the passivant beside it. In HSE06's charge +3 and +2 the passivated vacancy has moved or spread, by the test that the bare one has. Such a charge's energies and levels include that rearrangement. With the passivant: In HSE06 these atoms have left their sites in the clean stack, by up to 2.6 Å: in charge +6, +5 and +1, Al179; in charge +4, S271 and Al179; in charge +3 and +2, S271, O112 and Al179. The energies and levels of such a charge include that rearrangement. With the passivant: In HSE06's charge +6, +5, +4, +3 and +2 the stack has rebonded well beyond the defect, and an atom over 5 Å away has moved by over 1 Å. Its energy and levels include that rearrangement. With the passivant: In HSE06 the far atoms' potential fits the model of charge +6, +5 and +3 poorly, so its correction is less sure.", "HSE06": 0.01, "r²SCAN": 0.09}]}, {"quantity": "the level +2/+1 with the passivant, in eV over the valence edge of amorphous InGa₃Zn₂O₈", "methods_and_checks": ["Plane-wave PAW DFT, with waves that fade out about a cutoff of 510 eV and end at 561, the one k-point (¼, ¼, ¼) and 0.01 eV of Gaussian smearing. The meta-GGA r²SCAN and the screened hybrid HSE06 each relaxed all the atoms, at a fixed lattice. The learned potential PET-MAD proposed the forms. Each defect is in its lowest held charge, and a group such as OH is whole unless a note says otherwise. A layer's band edges are calculated apart, in the same functional on a k-mesh, and lined up by the potential at its inner atoms. They are the bulk material's, and lack a thin layer's confinement, though a monolayer's are those of the lone sheet. A crystal's have r²SCAN's shift from spin–orbit coupling, which nothing else has, and a glass's lie in the tails of its bands. Against 10 measured activation energies of H₂'s reaction with dangling bonds and of the H's loss, with zero-point terms, HSE06 was 0.35 eV off on average (16% of their size). That missed our marks, but beat predicting no change between like cases. The others' mean misses were: HISS 0.36 eV (17%), r²SCAN 0.39 eV (18%). At the Si and Ge of a channel, its barriers counted from H₂ in the gas were on average 0.33 eV too low (21%), and its energies to free an H atom 0.48 eV too high (18%). Some of the measured barriers count from H₂ dissolved in the oxide, which could move that first error by 0.1 eV (6%) either way. Those are all in Si, SiGe, SiC or SiO₂, and no other material's, passivant's or step's energy was checked. r²SCAN's anharmonic X–H stretches were on average 2.6% from 12 measured ones, some of them on free surfaces. That failed our check, as it did no better between like cases than predicting no change. Against 10 measured levels of dangling bonds at Si and SiC under SiO₂, HSE06 was 0.58 eV off on average (28% of the gap). That failed our check, as it did no better between like cases than predicting no change. On Si its +1/0 levels were on average 0.31 eV too low (28%), and its 0/−1 levels 0.13 eV too high (12%). On SiC those of a C adatom over a second-layer C, which may not be the measured centre, were 2.01 eV too high (62%). Against 46 measured levels of main-group defects in bulk crystals, placed in the middle of such stacks' channels, HSE06 gave a value for 43, and was 0.13 eV off on average (7% of the gap). That missed our marks, but beat predicting no change between like cases. Against 24 measured levels of transition metals placed likewise, HSE06 was 0.18 eV off on average (13% of the gap). That passed our check. Against 9 measured levels in insulators, which are less surely assigned, HSE06 gave a value for 7, and was 0.54 eV off on average (8% of the insulator's calculated gap), mostly too low. That missed our marks, but beat predicting no change between like cases. Against 36 measured valence offsets at insulators, HSE06 was 0.73 eV off on average (36% of their size), mostly too low. That missed our marks, but beat predicting no change between like cases. HSE06's isotropic hyperfine couplings were a median of 22% from 9 measured ones. That missed our marks, but beat predicting no change between like cases."], "members": [{"member": "2 H", "note": "In HSE06 these two charges are never the lowest together. In HSE06's charge +4 the passivant has left the vacancy's neighbours, and bonds only to O130 and O62. That charge's energies and levels are those of the open vacancy with the passivant beside it. This site's other passivants may count from the higher form, so their energies needn't compare with these. Bare: In charge +2 the atoms ended in different forms in HSE06 and r²SCAN, so part of their difference is one of structure. Bare: In HSE06's charge +2 the stack has rebonded well beyond the defect, and an atom over 5 Å away has moved by over 1 Å. Its energy and levels include that rearrangement. With the passivant: In r²SCAN charge +4 lies 0.46 eV lower, by its relaxation alone, once the defect has moved to a site nearby, which isn't counted here. With the passivant: In HSE06 these atoms have left their sites in the clean stack, by up to 1.7 Å: in charge +4, +2, +1 and 0, Al179. The energies and levels of such a charge include that rearrangement. With the passivant: In charge +1 the atoms ended in different forms in HSE06 and r²SCAN, so part of their difference is one of structure. With the passivant: In HSE06 the far atoms' potential fits the model of charge +4 poorly, so its correction is less sure.", "HSE06": 5.0, "HISS": 5.55, "TASK": 4.7, "r²SCAN": 4.02}, {"member": "2 N in place of 2 O beside it", "note": "In HSE06 these two charges are never the lowest together. With the passivant: In HSE06 the search found a lower electronic state for charge +6, whose energy is given without a relaxation of its own. With the passivant: In HSE06's charge +6 and +5 every held start rebonded, so that the defect left the site at which it was made, or spread into the glass. A level to a charge that stayed includes that rearrangement, which needn't be undone when the carrier returns. With the passivant: In HSE06 these atoms have left their sites in the clean stack, by up to 1.7 Å: in charge +4 and +1, Al179; in charge 0, Zn59 and Al179. The energies and levels of such a charge include that rearrangement. With the passivant: In HSE06 the far atoms' potential fits the model of charge +6 and +5 poorly, so its correction is less sure.", "HSE06": 2.16, "HISS": 2.74, "TASK": 0.38, "r²SCAN": 0.95}, {"member": "N", "note": "In HSE06 these two charges are never the lowest together. With the passivant: In HSE06 the search found a lower electronic state for charge +3, whose energy is given without a relaxation of its own. With the passivant: In HSE06 these atoms have left their sites in the clean stack, by up to 3.3 Å: in charge +5, N271, Al179, O199 and O205; in charge +4, N271, Ga25 and Al179; in charge +3, +2 and +1, N271 and Al179. The energies and levels of such a charge include that rearrangement. With the passivant: In HSE06's charge +5, +4 and +3 the stack has rebonded well beyond the defect, and an atom over 5 Å away has moved by over 1 Å. Its energy and levels include that rearrangement. ", "HISS": 1.67, "TASK": -0.01}, {"member": "NH", "note": "In HSE06 these two charges are never the lowest together. With the passivant: In HSE06 these atoms have left their sites in the clean stack, by up to 1.6 Å: in charge +2, +1 and 0, Al179. The energies and levels of such a charge include that rearrangement. ", "HSE06": 2.43, "HISS": 2.94, "TASK": 1.12, "r²SCAN": 1.33}, {"member": "S", "note": "In HSE06 these two charges are never the lowest together. In HSE06's charge +6 the passivant has left the vacancy's neighbours, and bonds only to O112, O62 and O106. That charge's energies and levels are those of the open vacancy with the passivant beside it. In HSE06's charge +5 the passivant has left the vacancy's neighbours, and bonds only to O112 and O62. That charge's energies and levels are those of the open vacancy with the passivant beside it. In HSE06's charge +3 and +2 the passivated vacancy has moved or spread, by the test that the bare one has. Such a charge's energies and levels include that rearrangement. With the passivant: In HSE06 these atoms have left their sites in the clean stack, by up to 2.6 Å: in charge +6, +5 and +1, Al179; in charge +4, S271 and Al179; in charge +3 and +2, S271, O112 and Al179. The energies and levels of such a charge include that rearrangement. With the passivant: In HSE06's charge +6, +5, +4, +3 and +2 the stack has rebonded well beyond the defect, and an atom over 5 Å away has moved by over 1 Å. Its energy and levels include that rearrangement. With the passivant: In HSE06 the far atoms' potential fits the model of charge +6, +5 and +3 poorly, so its correction is less sure.", "HSE06": 4.25, "HISS": 5.02, "TASK": 2.5, "r²SCAN": 2.99}]}, {"quantity": "the level +2/0 with the passivant, in eV over the valence edge of amorphous InGa₃Zn₂O₈", "methods_and_checks": ["Plane-wave PAW DFT, with waves that fade out about a cutoff of 510 eV and end at 561, the one k-point (¼, ¼, ¼) and 0.01 eV of Gaussian smearing. The meta-GGA r²SCAN and the screened hybrid HSE06 each relaxed all the atoms, at a fixed lattice. The learned potential PET-MAD proposed the forms. Each defect is in its lowest held charge, and a group such as OH is whole unless a note says otherwise. A layer's band edges are calculated apart, in the same functional on a k-mesh, and lined up by the potential at its inner atoms. They are the bulk material's, and lack a thin layer's confinement, though a monolayer's are those of the lone sheet. A crystal's have r²SCAN's shift from spin–orbit coupling, which nothing else has, and a glass's lie in the tails of its bands. Against 10 measured activation energies of H₂'s reaction with dangling bonds and of the H's loss, with zero-point terms, HSE06 was 0.35 eV off on average (16% of their size). That missed our marks, but beat predicting no change between like cases. The others' mean misses were: HISS 0.36 eV (17%), r²SCAN 0.39 eV (18%). At the Si and Ge of a channel, its barriers counted from H₂ in the gas were on average 0.33 eV too low (21%), and its energies to free an H atom 0.48 eV too high (18%). Some of the measured barriers count from H₂ dissolved in the oxide, which could move that first error by 0.1 eV (6%) either way. Those are all in Si, SiGe, SiC or SiO₂, and no other material's, passivant's or step's energy was checked. r²SCAN's anharmonic X–H stretches were on average 2.6% from 12 measured ones, some of them on free surfaces. That failed our check, as it did no better between like cases than predicting no change. Against 10 measured levels of dangling bonds at Si and SiC under SiO₂, HSE06 was 0.58 eV off on average (28% of the gap). That failed our check, as it did no better between like cases than predicting no change. On Si its +1/0 levels were on average 0.31 eV too low (28%), and its 0/−1 levels 0.13 eV too high (12%). On SiC those of a C adatom over a second-layer C, which may not be the measured centre, were 2.01 eV too high (62%). Against 46 measured levels of main-group defects in bulk crystals, placed in the middle of such stacks' channels, HSE06 gave a value for 43, and was 0.13 eV off on average (7% of the gap). That missed our marks, but beat predicting no change between like cases. Against 24 measured levels of transition metals placed likewise, HSE06 was 0.18 eV off on average (13% of the gap). That passed our check. Against 9 measured levels in insulators, which are less surely assigned, HSE06 gave a value for 7, and was 0.54 eV off on average (8% of the insulator's calculated gap), mostly too low. That missed our marks, but beat predicting no change between like cases. Against 36 measured valence offsets at insulators, HSE06 was 0.73 eV off on average (36% of their size), mostly too low. That missed our marks, but beat predicting no change between like cases. HSE06's isotropic hyperfine couplings were a median of 22% from 9 measured ones. That missed our marks, but beat predicting no change between like cases."], "members": [{"member": "2 H", "note": "In HSE06's charge +4 the passivant has left the vacancy's neighbours, and bonds only to O130 and O62. That charge's energies and levels are those of the open vacancy with the passivant beside it. This site's other passivants may count from the higher form, so their energies needn't compare with these. Bare: In charge +2 the atoms ended in different forms in HSE06 and r²SCAN, so part of their difference is one of structure. Bare: In HSE06's charge +2 the stack has rebonded well beyond the defect, and an atom over 5 Å away has moved by over 1 Å. Its energy and levels include that rearrangement. With the passivant: In r²SCAN charge +4 lies 0.46 eV lower, by its relaxation alone, once the defect has moved to a site nearby, which isn't counted here. With the passivant: In HSE06 these atoms have left their sites in the clean stack, by up to 1.7 Å: in charge +4, +2, +1 and 0, Al179. The energies and levels of such a charge include that rearrangement. With the passivant: In charge +1 the atoms ended in different forms in HSE06 and r²SCAN, so part of their difference is one of structure. With the passivant: In HSE06 the far atoms' potential fits the model of charge +4 poorly, so its correction is less sure.", "HSE06": 3.25, "HISS": 3.79, "TASK": 2.51, "r²SCAN": 2.35}, {"member": "2 N in place of 2 O beside it", "note": "With the passivant: In HSE06 the search found a lower electronic state for charge +6, whose energy is given without a relaxation of its own. With the passivant: In HSE06's charge +6 and +5 every held start rebonded, so that the defect left the site at which it was made, or spread into the glass. A level to a charge that stayed includes that rearrangement, which needn't be undone when the carrier returns. With the passivant: In HSE06 these atoms have left their sites in the clean stack, by up to 1.7 Å: in charge +4 and +1, Al179; in charge 0, Zn59 and Al179. The energies and levels of such a charge include that rearrangement. With the passivant: In HSE06 the far atoms' potential fits the model of charge +6 and +5 poorly, so its correction is less sure.", "HSE06": 2.08, "HISS": 2.74, "TASK": 0.67, "r²SCAN": 1.03}, {"member": "NH", "note": "With the passivant: In HSE06 these atoms have left their sites in the clean stack, by up to 1.6 Å: in charge +2, +1 and 0, Al179. The energies and levels of such a charge include that rearrangement. ", "HISS": 1.92, "TASK": 0.31, "r²SCAN": 0.48}, {"member": "S", "note": "In HSE06's charge +6 the passivant has left the vacancy's neighbours, and bonds only to O112, O62 and O106. That charge's energies and levels are those of the open vacancy with the passivant beside it. In HSE06's charge +5 the passivant has left the vacancy's neighbours, and bonds only to O112 and O62. That charge's energies and levels are those of the open vacancy with the passivant beside it. In HSE06's charge +3 and +2 the passivated vacancy has moved or spread, by the test that the bare one has. Such a charge's energies and levels include that rearrangement. With the passivant: In HSE06 these atoms have left their sites in the clean stack, by up to 2.6 Å: in charge +6, +5 and +1, Al179; in charge +4, S271 and Al179; in charge +3 and +2, S271, O112 and Al179. The energies and levels of such a charge include that rearrangement. With the passivant: In HSE06's charge +6, +5, +4, +3 and +2 the stack has rebonded well beyond the defect, and an atom over 5 Å away has moved by over 1 Å. Its energy and levels include that rearrangement. With the passivant: In HSE06 the far atoms' potential fits the model of charge +6, +5 and +3 poorly, so its correction is less sure.", "HSE06": 2.71, "HISS": 3.31, "TASK": 1.39, "r²SCAN": 1.69}]}, {"quantity": "the level +1/0 with the passivant, in eV over the valence edge of amorphous InGa₃Zn₂O₈", "methods_and_checks": ["Plane-wave PAW DFT, with waves that fade out about a cutoff of 510 eV and end at 561, the one k-point (¼, ¼, ¼) and 0.01 eV of Gaussian smearing. The meta-GGA r²SCAN and the screened hybrid HSE06 each relaxed all the atoms, at a fixed lattice. The learned potential PET-MAD proposed the forms. Each defect is in its lowest held charge, and a group such as OH is whole unless a note says otherwise. A layer's band edges are calculated apart, in the same functional on a k-mesh, and lined up by the potential at its inner atoms. They are the bulk material's, and lack a thin layer's confinement, though a monolayer's are those of the lone sheet. A crystal's have r²SCAN's shift from spin–orbit coupling, which nothing else has, and a glass's lie in the tails of its bands. Against 10 measured activation energies of H₂'s reaction with dangling bonds and of the H's loss, with zero-point terms, HSE06 was 0.35 eV off on average (16% of their size). That missed our marks, but beat predicting no change between like cases. The others' mean misses were: HISS 0.36 eV (17%), r²SCAN 0.39 eV (18%). At the Si and Ge of a channel, its barriers counted from H₂ in the gas were on average 0.33 eV too low (21%), and its energies to free an H atom 0.48 eV too high (18%). Some of the measured barriers count from H₂ dissolved in the oxide, which could move that first error by 0.1 eV (6%) either way. Those are all in Si, SiGe, SiC or SiO₂, and no other material's, passivant's or step's energy was checked. r²SCAN's anharmonic X–H stretches were on average 2.6% from 12 measured ones, some of them on free surfaces. That failed our check, as it did no better between like cases than predicting no change. Against 10 measured levels of dangling bonds at Si and SiC under SiO₂, HSE06 was 0.58 eV off on average (28% of the gap). That failed our check, as it did no better between like cases than predicting no change. On Si its +1/0 levels were on average 0.31 eV too low (28%), and its 0/−1 levels 0.13 eV too high (12%). On SiC those of a C adatom over a second-layer C, which may not be the measured centre, were 2.01 eV too high (62%). Against 46 measured levels of main-group defects in bulk crystals, placed in the middle of such stacks' channels, HSE06 gave a value for 43, and was 0.13 eV off on average (7% of the gap). That missed our marks, but beat predicting no change between like cases. Against 24 measured levels of transition metals placed likewise, HSE06 was 0.18 eV off on average (13% of the gap). That passed our check. Against 9 measured levels in insulators, which are less surely assigned, HSE06 gave a value for 7, and was 0.54 eV off on average (8% of the insulator's calculated gap), mostly too low. That missed our marks, but beat predicting no change between like cases. Against 36 measured valence offsets at insulators, HSE06 was 0.73 eV off on average (36% of their size), mostly too low. That missed our marks, but beat predicting no change between like cases. HSE06's isotropic hyperfine couplings were a median of 22% from 9 measured ones. That missed our marks, but beat predicting no change between like cases."], "members": [{"member": "2 H", "note": "In HSE06 these two charges are never the lowest together. In HSE06's charge +4 the passivant has left the vacancy's neighbours, and bonds only to O130 and O62. That charge's energies and levels are those of the open vacancy with the passivant beside it. This site's other passivants may count from the higher form, so their energies needn't compare with these. Bare: In charge +2 the atoms ended in different forms in HSE06 and r²SCAN, so part of their difference is one of structure. Bare: In HSE06's charge +2 the stack has rebonded well beyond the defect, and an atom over 5 Å away has moved by over 1 Å. Its energy and levels include that rearrangement. With the passivant: In r²SCAN charge +4 lies 0.46 eV lower, by its relaxation alone, once the defect has moved to a site nearby, which isn't counted here. With the passivant: In HSE06 these atoms have left their sites in the clean stack, by up to 1.7 Å: in charge +4, +2, +1 and 0, Al179. The energies and levels of such a charge include that rearrangement. With the passivant: In charge +1 the atoms ended in different forms in HSE06 and r²SCAN, so part of their difference is one of structure. With the passivant: In HSE06 the far atoms' potential fits the model of charge +4 poorly, so its correction is less sure.", "HISS": 2.03, "TASK": 0.32, "r²SCAN": 0.68}, {"member": "2 N in place of 2 O beside it", "note": "In HSE06 these two charges are never the lowest together. With the passivant: In HSE06 the search found a lower electronic state for charge +6, whose energy is given without a relaxation of its own. With the passivant: In HSE06's charge +6 and +5 every held start rebonded, so that the defect left the site at which it was made, or spread into the glass. A level to a charge that stayed includes that rearrangement, which needn't be undone when the carrier returns. With the passivant: In HSE06 these atoms have left their sites in the clean stack, by up to 1.7 Å: in charge +4 and +1, Al179; in charge 0, Zn59 and Al179. The energies and levels of such a charge include that rearrangement. With the passivant: In HSE06 the far atoms' potential fits the model of charge +6 and +5 poorly, so its correction is less sure.", "HSE06": 2.0, "HISS": 2.74, "TASK": 0.96, "r²SCAN": 1.11}, {"member": "N", "note": "With the passivant: In HSE06 the search found a lower electronic state for charge +3, whose energy is given without a relaxation of its own. With the passivant: In HSE06 these atoms have left their sites in the clean stack, by up to 3.3 Å: in charge +5, N271, Al179, O199 and O205; in charge +4, N271, Ga25 and Al179; in charge +3, +2 and +1, N271 and Al179. The energies and levels of such a charge include that rearrangement. With the passivant: In HSE06's charge +5, +4 and +3 the stack has rebonded well beyond the defect, and an atom over 5 Å away has moved by over 1 Å. Its energy and levels include that rearrangement. ", "HSE06": 1.98, "HISS": 2.48, "TASK": 0.77, "r²SCAN": 0.94}, {"member": "NH", "note": "In HSE06 these two charges are never the lowest together. With the passivant: In HSE06 these atoms have left their sites in the clean stack, by up to 1.6 Å: in charge +2, +1 and 0, Al179. The energies and levels of such a charge include that rearrangement. ", "HSE06": 0.4, "HISS": 0.89, "TASK": -0.5, "r²SCAN": -0.37}, {"member": "S", "note": "In HSE06 these two charges are never the lowest together. In HSE06's charge +6 the passivant has left the vacancy's neighbours, and bonds only to O112, O62 and O106. That charge's energies and levels are those of the open vacancy with the passivant beside it. In HSE06's charge +5 the passivant has left the vacancy's neighbours, and bonds only to O112 and O62. That charge's energies and levels are those of the open vacancy with the passivant beside it. In HSE06's charge +3 and +2 the passivated vacancy has moved or spread, by the test that the bare one has. Such a charge's energies and levels include that rearrangement. With the passivant: In HSE06 these atoms have left their sites in the clean stack, by up to 2.6 Å: in charge +6, +5 and +1, Al179; in charge +4, S271 and Al179; in charge +3 and +2, S271, O112 and Al179. The energies and levels of such a charge include that rearrangement. With the passivant: In HSE06's charge +6, +5, +4, +3 and +2 the stack has rebonded well beyond the defect, and an atom over 5 Å away has moved by over 1 Å. Its energy and levels include that rearrangement. With the passivant: In HSE06 the far atoms' potential fits the model of charge +6, +5 and +3 poorly, so its correction is less sure.", "HSE06": 1.17, "HISS": 1.59, "TASK": 0.28, "r²SCAN": 0.39}]}, {"quantity": "the level +6/+5 with the passivant, in eV over the valence edge of amorphous InGa₃Zn₂O₈", "methods_and_checks": ["Plane-wave PAW DFT, with waves that fade out about a cutoff of 510 eV and end at 561, the one k-point (¼, ¼, ¼) and 0.01 eV of Gaussian smearing. The meta-GGA r²SCAN and the screened hybrid HSE06 each relaxed all the atoms, at a fixed lattice. The learned potential PET-MAD proposed the forms. Each defect is in its lowest held charge, and a group such as OH is whole unless a note says otherwise. A layer's band edges are calculated apart, in the same functional on a k-mesh, and lined up by the potential at its inner atoms. They are the bulk material's, and lack a thin layer's confinement, though a monolayer's are those of the lone sheet. A crystal's have r²SCAN's shift from spin–orbit coupling, which nothing else has, and a glass's lie in the tails of its bands. Against 10 measured activation energies of H₂'s reaction with dangling bonds and of the H's loss, with zero-point terms, HSE06 was 0.35 eV off on average (16% of their size). That missed our marks, but beat predicting no change between like cases. The others' mean misses were: HISS 0.36 eV (17%), r²SCAN 0.39 eV (18%). At the Si and Ge of a channel, its barriers counted from H₂ in the gas were on average 0.33 eV too low (21%), and its energies to free an H atom 0.48 eV too high (18%). Some of the measured barriers count from H₂ dissolved in the oxide, which could move that first error by 0.1 eV (6%) either way. Those are all in Si, SiGe, SiC or SiO₂, and no other material's, passivant's or step's energy was checked. r²SCAN's anharmonic X–H stretches were on average 2.6% from 12 measured ones, some of them on free surfaces. That failed our check, as it did no better between like cases than predicting no change. Against 10 measured levels of dangling bonds at Si and SiC under SiO₂, HSE06 was 0.58 eV off on average (28% of the gap). That failed our check, as it did no better between like cases than predicting no change. On Si its +1/0 levels were on average 0.31 eV too low (28%), and its 0/−1 levels 0.13 eV too high (12%). On SiC those of a C adatom over a second-layer C, which may not be the measured centre, were 2.01 eV too high (62%). Against 46 measured levels of main-group defects in bulk crystals, placed in the middle of such stacks' channels, HSE06 gave a value for 43, and was 0.13 eV off on average (7% of the gap). That missed our marks, but beat predicting no change between like cases. Against 24 measured levels of transition metals placed likewise, HSE06 was 0.18 eV off on average (13% of the gap). That passed our check. Against 9 measured levels in insulators, which are less surely assigned, HSE06 gave a value for 7, and was 0.54 eV off on average (8% of the insulator's calculated gap), mostly too low. That missed our marks, but beat predicting no change between like cases. Against 36 measured valence offsets at insulators, HSE06 was 0.73 eV off on average (36% of their size), mostly too low. That missed our marks, but beat predicting no change between like cases. HSE06's isotropic hyperfine couplings were a median of 22% from 9 measured ones. That missed our marks, but beat predicting no change between like cases."], "members": [{"member": "2 N in place of 2 O beside it", "note": "With the passivant: In HSE06 the search found a lower electronic state for charge +6, whose energy is given without a relaxation of its own. With the passivant: In HSE06's charge +6 and +5 every held start rebonded, so that the defect left the site at which it was made, or spread into the glass. A level to a charge that stayed includes that rearrangement, which needn't be undone when the carrier returns. With the passivant: In HSE06 these atoms have left their sites in the clean stack, by up to 1.7 Å: in charge +4 and +1, Al179; in charge 0, Zn59 and Al179. The energies and levels of such a charge include that rearrangement. With the passivant: In HSE06 the far atoms' potential fits the model of charge +6 and +5 poorly, so its correction is less sure.", "HSE06": 0.28, "HISS": 0.64, "TASK": -0.97}, {"member": "S", "note": "In HSE06 these two charges are never the lowest together. In HSE06's charge +6 the passivant has left the vacancy's neighbours, and bonds only to O112, O62 and O106. That charge's energies and levels are those of the open vacancy with the passivant beside it. In HSE06's charge +5 the passivant has left the vacancy's neighbours, and bonds only to O112 and O62. That charge's energies and levels are those of the open vacancy with the passivant beside it. In HSE06's charge +3 and +2 the passivated vacancy has moved or spread, by the test that the bare one has. Such a charge's energies and levels include that rearrangement. With the passivant: In HSE06 these atoms have left their sites in the clean stack, by up to 2.6 Å: in charge +6, +5 and +1, Al179; in charge +4, S271 and Al179; in charge +3 and +2, S271, O112 and Al179. The energies and levels of such a charge include that rearrangement. With the passivant: In HSE06's charge +6, +5, +4, +3 and +2 the stack has rebonded well beyond the defect, and an atom over 5 Å away has moved by over 1 Å. Its energy and levels include that rearrangement. With the passivant: In HSE06 the far atoms' potential fits the model of charge +6, +5 and +3 poorly, so its correction is less sure.", "HSE06": 2.23, "HISS": 2.6, "TASK": 1.64, "r²SCAN": 1.23}], "agreement": {"margin": 0.05, "HISS against HSE06": {"on_each_member's_sign": {"agree": 2, "disagree": 0}, "on_each_pair's_order": {"agree": 1, "disagree": 0}, "mean_difference": 0.365, "mean_absolute_difference_as_percent_of_the_mean_size": 29.1, "mean_absolute_difference_in_changes_between_members_as_percent_of_their_mean_size": 0.5}, "TASK against HSE06": {"on_each_member's_sign": {"agree": 1, "disagree": 1}, "on_each_pair's_order": {"agree": 1, "disagree": 0}, "mean_difference": -0.92, "mean_absolute_difference_as_percent_of_the_mean_size": 73.3, "mean_absolute_difference_in_changes_between_members_as_percent_of_their_mean_size": 33.8}}}, {"quantity": "the level +5/+4 with the passivant, in eV over the valence edge of amorphous InGa₃Zn₂O₈", "methods_and_checks": ["Plane-wave PAW DFT, with waves that fade out about a cutoff of 510 eV and end at 561, the one k-point (¼, ¼, ¼) and 0.01 eV of Gaussian smearing. The meta-GGA r²SCAN and the screened hybrid HSE06 each relaxed all the atoms, at a fixed lattice. The learned potential PET-MAD proposed the forms. Each defect is in its lowest held charge, and a group such as OH is whole unless a note says otherwise. A layer's band edges are calculated apart, in the same functional on a k-mesh, and lined up by the potential at its inner atoms. They are the bulk material's, and lack a thin layer's confinement, though a monolayer's are those of the lone sheet. A crystal's have r²SCAN's shift from spin–orbit coupling, which nothing else has, and a glass's lie in the tails of its bands. Against 10 measured activation energies of H₂'s reaction with dangling bonds and of the H's loss, with zero-point terms, HSE06 was 0.35 eV off on average (16% of their size). That missed our marks, but beat predicting no change between like cases. The others' mean misses were: HISS 0.36 eV (17%), r²SCAN 0.39 eV (18%). At the Si and Ge of a channel, its barriers counted from H₂ in the gas were on average 0.33 eV too low (21%), and its energies to free an H atom 0.48 eV too high (18%). Some of the measured barriers count from H₂ dissolved in the oxide, which could move that first error by 0.1 eV (6%) either way. Those are all in Si, SiGe, SiC or SiO₂, and no other material's, passivant's or step's energy was checked. r²SCAN's anharmonic X–H stretches were on average 2.6% from 12 measured ones, some of them on free surfaces. That failed our check, as it did no better between like cases than predicting no change. Against 10 measured levels of dangling bonds at Si and SiC under SiO₂, HSE06 was 0.58 eV off on average (28% of the gap). That failed our check, as it did no better between like cases than predicting no change. On Si its +1/0 levels were on average 0.31 eV too low (28%), and its 0/−1 levels 0.13 eV too high (12%). On SiC those of a C adatom over a second-layer C, which may not be the measured centre, were 2.01 eV too high (62%). Against 46 measured levels of main-group defects in bulk crystals, placed in the middle of such stacks' channels, HSE06 gave a value for 43, and was 0.13 eV off on average (7% of the gap). That missed our marks, but beat predicting no change between like cases. Against 24 measured levels of transition metals placed likewise, HSE06 was 0.18 eV off on average (13% of the gap). That passed our check. Against 9 measured levels in insulators, which are less surely assigned, HSE06 gave a value for 7, and was 0.54 eV off on average (8% of the insulator's calculated gap), mostly too low. That missed our marks, but beat predicting no change between like cases. Against 36 measured valence offsets at insulators, HSE06 was 0.73 eV off on average (36% of their size), mostly too low. That missed our marks, but beat predicting no change between like cases. HSE06's isotropic hyperfine couplings were a median of 22% from 9 measured ones. That missed our marks, but beat predicting no change between like cases."], "members": [{"member": "2 N in place of 2 O beside it", "note": "With the passivant: In HSE06 the search found a lower electronic state for charge +6, whose energy is given without a relaxation of its own. With the passivant: In HSE06's charge +6 and +5 every held start rebonded, so that the defect left the site at which it was made, or spread into the glass. A level to a charge that stayed includes that rearrangement, which needn't be undone when the carrier returns. With the passivant: In HSE06 these atoms have left their sites in the clean stack, by up to 1.7 Å: in charge +4 and +1, Al179; in charge 0, Zn59 and Al179. The energies and levels of such a charge include that rearrangement. With the passivant: In HSE06 the far atoms' potential fits the model of charge +6 and +5 poorly, so its correction is less sure.", "HSE06": 0.31, "HISS": 0.95, "TASK": -0.6}, {"member": "N", "note": "In HSE06 these two charges are never the lowest together. With the passivant: In HSE06 the search found a lower electronic state for charge +3, whose energy is given without a relaxation of its own. With the passivant: In HSE06 these atoms have left their sites in the clean stack, by up to 3.3 Å: in charge +5, N271, Al179, O199 and O205; in charge +4, N271, Ga25 and Al179; in charge +3, +2 and +1, N271 and Al179. The energies and levels of such a charge include that rearrangement. With the passivant: In HSE06's charge +5, +4 and +3 the stack has rebonded well beyond the defect, and an atom over 5 Å away has moved by over 1 Å. Its energy and levels include that rearrangement. ", "TASK": 0.8}, {"member": "S", "note": "In HSE06 these two charges are never the lowest together. In HSE06's charge +6 the passivant has left the vacancy's neighbours, and bonds only to O112, O62 and O106. That charge's energies and levels are those of the open vacancy with the passivant beside it. In HSE06's charge +5 the passivant has left the vacancy's neighbours, and bonds only to O112 and O62. That charge's energies and levels are those of the open vacancy with the passivant beside it. In HSE06's charge +3 and +2 the passivated vacancy has moved or spread, by the test that the bare one has. Such a charge's energies and levels include that rearrangement. With the passivant: In HSE06 these atoms have left their sites in the clean stack, by up to 2.6 Å: in charge +6, +5 and +1, Al179; in charge +4, S271 and Al179; in charge +3 and +2, S271, O112 and Al179. The energies and levels of such a charge include that rearrangement. With the passivant: In HSE06's charge +6, +5, +4, +3 and +2 the stack has rebonded well beyond the defect, and an atom over 5 Å away has moved by over 1 Å. Its energy and levels include that rearrangement. With the passivant: In HSE06 the far atoms' potential fits the model of charge +6, +5 and +3 poorly, so its correction is less sure.", "HSE06": 1.1, "HISS": 1.92, "TASK": -0.17, "r²SCAN": 0.25}]}, {"quantity": "the level +4/+3 with the passivant, in eV over the valence edge of amorphous InGa₃Zn₂O₈", "methods_and_checks": ["Plane-wave PAW DFT, with waves that fade out about a cutoff of 510 eV and end at 561, the one k-point (¼, ¼, ¼) and 0.01 eV of Gaussian smearing. The meta-GGA r²SCAN and the screened hybrid HSE06 each relaxed all the atoms, at a fixed lattice. The learned potential PET-MAD proposed the forms. Each defect is in its lowest held charge, and a group such as OH is whole unless a note says otherwise. A layer's band edges are calculated apart, in the same functional on a k-mesh, and lined up by the potential at its inner atoms. They are the bulk material's, and lack a thin layer's confinement, though a monolayer's are those of the lone sheet. A crystal's have r²SCAN's shift from spin–orbit coupling, which nothing else has, and a glass's lie in the tails of its bands. Against 10 measured activation energies of H₂'s reaction with dangling bonds and of the H's loss, with zero-point terms, HSE06 was 0.35 eV off on average (16% of their size). That missed our marks, but beat predicting no change between like cases. The others' mean misses were: HISS 0.36 eV (17%), r²SCAN 0.39 eV (18%). At the Si and Ge of a channel, its barriers counted from H₂ in the gas were on average 0.33 eV too low (21%), and its energies to free an H atom 0.48 eV too high (18%). Some of the measured barriers count from H₂ dissolved in the oxide, which could move that first error by 0.1 eV (6%) either way. Those are all in Si, SiGe, SiC or SiO₂, and no other material's, passivant's or step's energy was checked. r²SCAN's anharmonic X–H stretches were on average 2.6% from 12 measured ones, some of them on free surfaces. That failed our check, as it did no better between like cases than predicting no change. Against 10 measured levels of dangling bonds at Si and SiC under SiO₂, HSE06 was 0.58 eV off on average (28% of the gap). That failed our check, as it did no better between like cases than predicting no change. On Si its +1/0 levels were on average 0.31 eV too low (28%), and its 0/−1 levels 0.13 eV too high (12%). On SiC those of a C adatom over a second-layer C, which may not be the measured centre, were 2.01 eV too high (62%). Against 46 measured levels of main-group defects in bulk crystals, placed in the middle of such stacks' channels, HSE06 gave a value for 43, and was 0.13 eV off on average (7% of the gap). That missed our marks, but beat predicting no change between like cases. Against 24 measured levels of transition metals placed likewise, HSE06 was 0.18 eV off on average (13% of the gap). That passed our check. Against 9 measured levels in insulators, which are less surely assigned, HSE06 gave a value for 7, and was 0.54 eV off on average (8% of the insulator's calculated gap), mostly too low. That missed our marks, but beat predicting no change between like cases. Against 36 measured valence offsets at insulators, HSE06 was 0.73 eV off on average (36% of their size), mostly too low. That missed our marks, but beat predicting no change between like cases. HSE06's isotropic hyperfine couplings were a median of 22% from 9 measured ones. That missed our marks, but beat predicting no change between like cases."], "members": [{"member": "2 N in place of 2 O beside it", "note": "With the passivant: In HSE06 the search found a lower electronic state for charge +6, whose energy is given without a relaxation of its own. With the passivant: In HSE06's charge +6 and +5 every held start rebonded, so that the defect left the site at which it was made, or spread into the glass. A level to a charge that stayed includes that rearrangement, which needn't be undone when the carrier returns. With the passivant: In HSE06 these atoms have left their sites in the clean stack, by up to 1.7 Å: in charge +4 and +1, Al179; in charge 0, Zn59 and Al179. The energies and levels of such a charge include that rearrangement. With the passivant: In HSE06 the far atoms' potential fits the model of charge +6 and +5 poorly, so its correction is less sure.", "HSE06": 0.85, "HISS": 1.37, "TASK": 0.19, "r²SCAN": 0.01}, {"member": "N", "note": "In HSE06 these two charges are never the lowest together. With the passivant: In HSE06 the search found a lower electronic state for charge +3, whose energy is given without a relaxation of its own. With the passivant: In HSE06 these atoms have left their sites in the clean stack, by up to 3.3 Å: in charge +5, N271, Al179, O199 and O205; in charge +4, N271, Ga25 and Al179; in charge +3, +2 and +1, N271 and Al179. The energies and levels of such a charge include that rearrangement. With the passivant: In HSE06's charge +5, +4 and +3 the stack has rebonded well beyond the defect, and an atom over 5 Å away has moved by over 1 Å. Its energy and levels include that rearrangement. "}, {"member": "S", "note": "In HSE06 these two charges are never the lowest together. In HSE06's charge +6 the passivant has left the vacancy's neighbours, and bonds only to O112, O62 and O106. That charge's energies and levels are those of the open vacancy with the passivant beside it. In HSE06's charge +5 the passivant has left the vacancy's neighbours, and bonds only to O112 and O62. That charge's energies and levels are those of the open vacancy with the passivant beside it. In HSE06's charge +3 and +2 the passivated vacancy has moved or spread, by the test that the bare one has. Such a charge's energies and levels include that rearrangement. With the passivant: In HSE06 these atoms have left their sites in the clean stack, by up to 2.6 Å: in charge +6, +5 and +1, Al179; in charge +4, S271 and Al179; in charge +3 and +2, S271, O112 and Al179. The energies and levels of such a charge include that rearrangement. With the passivant: In HSE06's charge +6, +5, +4, +3 and +2 the stack has rebonded well beyond the defect, and an atom over 5 Å away has moved by over 1 Å. Its energy and levels include that rearrangement. With the passivant: In HSE06 the far atoms' potential fits the model of charge +6, +5 and +3 poorly, so its correction is less sure.", "HSE06": 0.73, "HISS": 1.09, "r²SCAN": -0.33}]}, {"quantity": "the level +3/+2 with the passivant, in eV over the valence edge of amorphous InGa₃Zn₂O₈", "methods_and_checks": ["Plane-wave PAW DFT, with waves that fade out about a cutoff of 510 eV and end at 561, the one k-point (¼, ¼, ¼) and 0.01 eV of Gaussian smearing. The meta-GGA r²SCAN and the screened hybrid HSE06 each relaxed all the atoms, at a fixed lattice. The learned potential PET-MAD proposed the forms. Each defect is in its lowest held charge, and a group such as OH is whole unless a note says otherwise. A layer's band edges are calculated apart, in the same functional on a k-mesh, and lined up by the potential at its inner atoms. They are the bulk material's, and lack a thin layer's confinement, though a monolayer's are those of the lone sheet. A crystal's have r²SCAN's shift from spin–orbit coupling, which nothing else has, and a glass's lie in the tails of its bands. Against 10 measured activation energies of H₂'s reaction with dangling bonds and of the H's loss, with zero-point terms, HSE06 was 0.35 eV off on average (16% of their size). That missed our marks, but beat predicting no change between like cases. The others' mean misses were: HISS 0.36 eV (17%), r²SCAN 0.39 eV (18%). At the Si and Ge of a channel, its barriers counted from H₂ in the gas were on average 0.33 eV too low (21%), and its energies to free an H atom 0.48 eV too high (18%). Some of the measured barriers count from H₂ dissolved in the oxide, which could move that first error by 0.1 eV (6%) either way. Those are all in Si, SiGe, SiC or SiO₂, and no other material's, passivant's or step's energy was checked. r²SCAN's anharmonic X–H stretches were on average 2.6% from 12 measured ones, some of them on free surfaces. That failed our check, as it did no better between like cases than predicting no change. Against 10 measured levels of dangling bonds at Si and SiC under SiO₂, HSE06 was 0.58 eV off on average (28% of the gap). That failed our check, as it did no better between like cases than predicting no change. On Si its +1/0 levels were on average 0.31 eV too low (28%), and its 0/−1 levels 0.13 eV too high (12%). On SiC those of a C adatom over a second-layer C, which may not be the measured centre, were 2.01 eV too high (62%). Against 46 measured levels of main-group defects in bulk crystals, placed in the middle of such stacks' channels, HSE06 gave a value for 43, and was 0.13 eV off on average (7% of the gap). That missed our marks, but beat predicting no change between like cases. Against 24 measured levels of transition metals placed likewise, HSE06 was 0.18 eV off on average (13% of the gap). That passed our check. Against 9 measured levels in insulators, which are less surely assigned, HSE06 gave a value for 7, and was 0.54 eV off on average (8% of the insulator's calculated gap), mostly too low. That missed our marks, but beat predicting no change between like cases. Against 36 measured valence offsets at insulators, HSE06 was 0.73 eV off on average (36% of their size), mostly too low. That missed our marks, but beat predicting no change between like cases. HSE06's isotropic hyperfine couplings were a median of 22% from 9 measured ones. That missed our marks, but beat predicting no change between like cases."], "members": [{"member": "2 N in place of 2 O beside it", "note": "With the passivant: In HSE06 the search found a lower electronic state for charge +6, whose energy is given without a relaxation of its own. With the passivant: In HSE06's charge +6 and +5 every held start rebonded, so that the defect left the site at which it was made, or spread into the glass. A level to a charge that stayed includes that rearrangement, which needn't be undone when the carrier returns. With the passivant: In HSE06 these atoms have left their sites in the clean stack, by up to 1.7 Å: in charge +4 and +1, Al179; in charge 0, Zn59 and Al179. The energies and levels of such a charge include that rearrangement. With the passivant: In HSE06 the far atoms' potential fits the model of charge +6 and +5 poorly, so its correction is less sure.", "HSE06": 1.53, "TASK": 0.62, "r²SCAN": 0.62}, {"member": "N", "note": "In HSE06 these two charges are never the lowest together. With the passivant: In HSE06 the search found a lower electronic state for charge +3, whose energy is given without a relaxation of its own. With the passivant: In HSE06 these atoms have left their sites in the clean stack, by up to 3.3 Å: in charge +5, N271, Al179, O199 and O205; in charge +4, N271, Ga25 and Al179; in charge +3, +2 and +1, N271 and Al179. The energies and levels of such a charge include that rearrangement. With the passivant: In HSE06's charge +5, +4 and +3 the stack has rebonded well beyond the defect, and an atom over 5 Å away has moved by over 1 Å. Its energy and levels include that rearrangement. ", "HSE06": 0.74, "HISS": 1.2, "TASK": -0.66}, {"member": "S", "note": "In HSE06 these two charges are never the lowest together. In HSE06's charge +6 the passivant has left the vacancy's neighbours, and bonds only to O112, O62 and O106. That charge's energies and levels are those of the open vacancy with the passivant beside it. In HSE06's charge +5 the passivant has left the vacancy's neighbours, and bonds only to O112 and O62. That charge's energies and levels are those of the open vacancy with the passivant beside it. In HSE06's charge +3 and +2 the passivated vacancy has moved or spread, by the test that the bare one has. Such a charge's energies and levels include that rearrangement. With the passivant: In HSE06 these atoms have left their sites in the clean stack, by up to 2.6 Å: in charge +6, +5 and +1, Al179; in charge +4, S271 and Al179; in charge +3 and +2, S271, O112 and Al179. The energies and levels of such a charge include that rearrangement. With the passivant: In HSE06's charge +6, +5, +4, +3 and +2 the stack has rebonded well beyond the defect, and an atom over 5 Å away has moved by over 1 Å. Its energy and levels include that rearrangement. With the passivant: In HSE06 the far atoms' potential fits the model of charge +6, +5 and +3 poorly, so its correction is less sure.", "HSE06": 0.94, "TASK": -0.04, "r²SCAN": 0.16}]}]}